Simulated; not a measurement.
{"formula": "K2Se2O7", "space_group": "C2/c", "property": "Seebeck coefficient against doping and temperature", "of": {"carriers": "holes"}, "method": {"name": "Boltzmann equation at a constant relaxation time, on r²SCAN's bands with spin–orbit coupling", "program": "The DFT code and BoltzTraP2 26.3.1", "known_error": "In our only tests with gaps over 1 eV in r²SCAN, on three oxides and TiCoSb, whose gaps reach 2.2 eV, it fell short of all 14 measured coefficients, typically by a third."}, "notes": ["BoltzTraP2 interpolated the bands from 65 k-points that symmetry leaves distinct, and misses further points near the edges by about 1 meV.", "Each mass is that of one parabolic band with as many holes and the same conductivity or Seebeck coefficient.", "The values without an axis are for grains of all orientations side by side. In so low a symmetry the axes are the conductivity's principal ones, which are found anew at each doping and temperature.", "While one sign of carrier conducts, the coefficient depends on how the relaxation time changes with energy, and not on its length. The second set of values has scattering in proportion to the density of states, which in doped crystals missed measurements by more, nearly always falling short, and sometimes had the wrong sign.", "Doping only moves the Fermi level in the static crystal's bands, which is crude at 10²¹ per cm³. Phonon drag and polarons are left out, and whether the crystal can be so doped or so heated isn't calculated.", "The remaining notes are on the crystal's structure and ground state.", "The gap in r²SCAN is typically 20 to 30% too narrow, by our tests."], "caution": "Some of these results are doubtful; see the notes after them.", "structure": {"cell": {"a": 12.833, "b": 7.536, "c": 7.499, "beta": 93.84}, "sites": [["K", "8f", 0.1454, 0.1469, 0.3668], ["Se", "8f", 0.1064, 0.321, 0.8717], ["O", "4e", 0, 0.5655, 0.25], ["O", "8f", 0.0557, 0.1988, 0.0216], ["O", "8f", 0.1632, 0.2001, 0.7279], ["O", "8f", 0.174, 0.4889, 0.9462]], "relaxed_in": "r²SCAN", "starting_structure": "a calculated one from the Materials Project"}, "values": {"net_doping_per_cm3": [1e+18, 1e+19, 1e+20, 1e+21], "seebeck_coefficient_microvolt_per_K": {"300 K": [779, 580, 382, 185], "600 K": [840, 641, 443, 245], "900 K": [865, 667, 468, 269]}, "seebeck_coefficient_with_scattering_by_density_of_states_microvolt_per_K": {"300 K": [758, 559, 361, 166], "600 K": [848, 650, 452, 258], "900 K": [886, 688, 490, 292]}, "seebeck_coefficient_by_axis_microvolt_per_K": {"best conducting": {"300 K": [767, 568, 370, 172], "600 K": [836, 638, 439, 242], "900 K": [866, 667, 469, 270]}, "second": {"300 K": [795, 597, 398, 203], "600 K": [847, 648, 450, 251], "900 K": [866, 667, 469, 269]}, "third": {"300 K": [803, 604, 406, 202], "600 K": [830, 632, 433, 232], "900 K": [856, 659, 460, 261]}}, "conductivity_over_relaxation_time_1e18_per_ohm_m_s": {"300 K": [0.0012, 0.012, 0.11, 1.0], "600 K": [0.00065, 0.0065, 0.065, 0.61], "900 K": [0.00049, 0.0049, 0.048, 0.46]}, "conductivity_over_relaxation_time_by_axis_1e18_per_ohm_m_s": {"best conducting": {"300 K": [0.0021, 0.021, 0.2, 1.7], "600 K": [0.0011, 0.011, 0.11, 1.0], "900 K": [0.00081, 0.0081, 0.081, 0.77]}, "second": {"300 K": [0.0012, 0.012, 0.11, 1.0], "600 K": [0.00073, 0.0073, 0.072, 0.69], "900 K": [0.00055, 0.0055, 0.055, 0.53]}, "third": {"300 K": [0.00023, 0.0023, 0.022, 0.21], "600 K": [0.00013, 0.0013, 0.013, 0.13], "900 K": [9.5e-05, 0.00095, 0.0094, 0.089]}}, "fermi_level_below_the_valence_band_top_eV": {"300 K": [-0.2, -0.14, -0.08, -0.01], "600 K": [-0.44, -0.32, -0.2, -0.07], "900 K": [-0.69, -0.51, -0.33, -0.14]}, "conductivity_mass_in_electron_masses": {"300 K": [24, 24, 25, 28], "600 K": [43, 43, 43, 46], "900 K": [58, 58, 58, 61]}, "seebeck_mass_in_electron_masses": {"300 K": [9.1, 9.1, 9.0, 8.4], "600 K": [7.3, 7.3, 7.3, 7.0], "900 K": [5.9, 5.9, 5.9, 5.7]}, "highest_power_factor_over_relaxation_time_1e10_W_per_m_K2_s": {"300 K": 3.4, "600 K": 3.7, "900 K": 3.4}, "doping_at_that_power_factor_per_cm3": {"300 K": 9e+20, "600 K": 1e+21, "900 K": 1e+21}, "seebeck_coefficient_at_that_power_factor_microvolt_per_K": {"300 K": 195, "600 K": 245, "900 K": 269}, "gap_of_these_bands_eV": 4.03}, "ground_state": {"method": "r²SCAN", "program": "dft", "energy_above_hull_meV_per_atom": 0, "magnetic_order": "none"}, "notes_on_the_results": {"notes": ["The holes are so heavy that they may hop rather than move in bands, which the calculation assumes.", "The bands have a gap of 4.03 eV, against a gap of 4.03 eV without spin–orbit coupling.", "Within 0.3 eV of their top, the valence bands have maxima at the zone-boundary point k = (0.5, 0.5, 0) (one valley), at a point near k = (0, 0.67, 0) (2 valleys, 0.05 eV lower), at the zone-boundary point k = (0.5, 0.5, −0.5) (one valley, 0.06 eV lower) and at the zone-boundary point k = (0, 0, 0.5) (one valley, 0.15 eV lower). Here k is in the reciprocal axes of the conventional cell. Valleys with a barrier of under 15 meV between them count as one.", "The highest power factor is sought among the dopings of 10¹⁷ to 10²¹ per cm³ that give the coefficient the carriers' own sign, and leave the Fermi level within 0.5 eV of the gap. At 600 and 900 K it is still rising at one of those limits.", "The remaining notes are on the crystal's structure and ground state.", "Learned potentials relaxed some other structures of this formula and put them higher, and DFT didn't calculate them, so one may still be lower."]}, "run_times": {"this_property": ["r²SCAN+SOC single point with band energies, 2 runs (22 atoms, 3×3×3 k-mesh): 34 s (bands at 39 k-points) and 41 s (bands at 66 k-points) on 16 vCPUs (AMD EPYC).", "BoltzTraP2, band interpolation and Boltzmann transport (22 atoms, 18 bands, 65 irreducible k-points): 6 s on 4 vCPUs (AMD EPYC).", "BoltzTraP2, band interpolation and search for valleys (22 atoms, 18 bands, 65 irreducible k-points): 2 s on 4 vCPUs (AMD EPYC).", "Together these used 21 vCPU-minutes."]}}